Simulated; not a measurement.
{"formula": "TeSe", "space_group": "P1", "property": "pair of antisites", "of": {"defect": "Se and Te on each other's sites", "charge": 0}, "method": {"name": "r²SCAN+rVV10 supercell, relaxed in a fixed cell", "program": "dft", "known_error": "It wasn't checked against measurement; in our tests larger cells changed it by up to 0.52 eV, and may change it by more where the two atoms aren't neighbours or leave their sites."}, "notes": ["Two nearby atoms of unlike elements, from among Se and Te, were exchanged in a supercell of 60 atoms that repeats every 11.7 Å, and all atoms were relaxed in the fixed cell.", "Only the neutral defect was calculated, though in a crystal with a gap a charged one may cost less.", "An element's sites are numbered in the order in which the structure lists them.", "The values leave out spin–orbit coupling.", "The remaining notes are on the crystal's structure and ground state.", "Without spin–orbit coupling, a narrow gap in r²SCAN+rVV10 of a compound of Sb, Te, Hg or Tl can be too wide as well as too narrow.", "With spin–orbit coupling a gap in r²SCAN+rVV10 is usually too narrow, so it needn't be nearer the real one than the gap without."], "values": {"energy_to_exchange_two_nearby_atoms_eV": 0.04}, "structure": {"cell": {"a": 4.314, "b": 4.361, "c": 10.986, "alpha": 89.07, "beta": 89.46, "gamma": 61.12}, "sites": [["Te", "1a", 0, 0, 0], ["Te", "1a", 0.0043, 0.9924, 0.5149], ["Te", "1a", 0.7362, 0.7229, 0.336], ["Se", "1a", 0.5047, 0.2229, 0.1666], ["Se", "1a", 0.504, 0.23, 0.6816], ["Se", "1a", 0.7339, 0.7725, 0.8357]], "relaxed_in": "r²SCAN+rVV10", "starting_structure": "a calculated one from the Materials Project"}, "ground_state": {"method": "r²SCAN+rVV10", "program": "dft", "energy_above_hull_meV_per_atom": 2, "magnetic_order": "none"}, "notes_on_the_results": {"notes": ["The cheapest pair is Se3–Te1 (2.60 Å), whose exchange takes 0.04 eV.", "The mean distance to the atoms that were nearest to each site goes from 2.51 to 2.61 Å with Te on Se3's site (2 Se) and from 2.61 to 2.50 Å with Se on Te1's site (1 Se and 1 Te, which end at 2.41 to 2.59 Å).", "The crystal's gap in r²SCAN+rVV10 is 0.65 eV, and the swap leaves no level deep in it, and no free electrons or holes.", "A learned potential (PET-OMat) gave DFT its first guesses, and found no other low minimum by pushing the atoms around this pair, leaving aside any in which it goes back. Also relaxed: Se2–Te2 (2.63 Å), 0.01 eV higher; Se1–Te3 (2.65 Å), 0.03 eV higher; Se3–Te3 (5.50 Å), 0.04 eV higher; Se3–Te2 (3.95 Å), 0.05 eV higher; Se3–Te2 (4.52 Å), 0.07 eV higher; Se1–Te1 (2.61 Å), 0.09 eV higher; Se2–Te3 (4.29 Å), 0.09 eV higher; Se2–Te3 (4.67 Å), 0.10 eV higher; Se2–Te3 (4.81 Å), 0.11 eV higher; Se2–Te1 (3.97 Å), 0.14 eV higher; Se2–Te1 (4.45 Å), 0.15 eV higher; Se1–Te2 (4.27 Å), 0.16 eV higher; and 2 more. The relaxation kept any symmetry that the pair has, which may be all that stops its atoms from going back."]}, "run_times": {"this_property": ["The learned potential PET-OMat, relaxations of a supercell with an antisite pair (60 atoms, 15 defect positions): 34 s on 16 vCPUs (AMD EPYC).", "r²SCAN+rVV10 relaxation in a fixed cell, 16 runs (60 atoms, 8 k-points): from 57 s (4 steps) to 81 s (5 steps) on 16 vCPUs (AMD EPYC), summing to 18 min.", "r²SCAN+rVV10 single point, 41 runs (60 atoms): from 59 s (8 k-points, spin-polarised) to 2.1 min (36 k-points) on 16 vCPUs (AMD EPYC), summing to 61 min.", "r²SCAN+rVV10 single point, 2 runs (6 atoms): 10 s (80 k-points) and 33 s (360 k-points) on 4 vCPUs.", "Together these used 21 vCPU-hours.", "Its runs, timed or not, include those on the perfect crystal."]}}